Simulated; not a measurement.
{"formula": "KCdZnCl5", "space_group": "C2/c", "property": "relaxed structure and formation energy", "method": {"name": "r²SCAN+rVV10", "program": "dft"}, "notes": ["A learned potential took the relaxation's first steps, and DFT finished it. No distortion of lower symmetry was looked for, except any that an order of spins or orbitals brings, so the crystal may be unstable against one.", "The hull is built from a list of measured and predicted phases of these elements, in the same method. Most of those were relaxed by a learned potential and then loosely by DFT, which in a few left the potential's cell as it was.", "A label such as Cl1 counts that element's sites, in the structure's order.", "The formation energy is relative to bcc K, hcp Cd, hcp Zn and Cl₂ molecules.", "Our list of phases has no other structure of this formula, so none was compared.", "The gap of a halide in r²SCAN+rVV10 is typically 25 to 35% too narrow, by our tests."], "values": {"formation_energy_eV_per_atom": -1.657, "energy_above_hull_meV_per_atom": 13, "cohesive_energy_eV_per_atom": 2.97, "band_gap_eV": 4.11, "gap_is_direct": false, "least_direct_gap_eV": 4.15, "density_g_per_cm3": 3.1, "volume_Å3_per_atom": 26.35, "magnetic_order": "none", "dimensions_of_bonding": 3, "is_polar": false, "nearest_neighbours_Å": {"Zn–Cl": 2.26, "Cd–Cl": 2.5, "K–Cl": 3.06}, "neighbours": {"K": "9 Cl (5 at 3.06 to 3.15 and 4 at 3.55 to 3.78 Å)", "Cd": "6 Cl (2 at 2.50, 2 at 2.68 and 2 at 2.73 Å) [CdCl₆ octahedron, angles 83 to 97°]", "Zn": "4 Cl (2 at 2.26 and 2 at 2.28 Å) [ZnCl₄ tetrahedron, angles 103 to 114°]", "Cl1": "2 Cd at 2.50 Å (132° apart) and 1 K at 3.06 Å", "Cl2": "1 Zn at 2.26 Å, 1 Cd at 2.68 Å (Zn–Cl–Cd 121°) and 2 K at 3.07 and 3.55 Å", "Cl3": "1 Zn at 2.28 Å, 1 Cd at 2.73 Å (Zn–Cl–Cd 131°) and 2 K at 3.15 and 3.78 Å"}, "shortest_distances_of_other_pairs_Å": {"K–Zn": 3.86}, "lowest_mixture_of_other_formulas": [{"formula": "KCdCl3", "space_group": "Pnma", "share_of_atoms": 0.625, "formation_energy_eV_per_atom": -1.818, "structure_is_from": "the Materials Project"}, {"formula": "ZnCl2", "space_group": "P4_2/nmc", "share_of_atoms": 0.375, "formation_energy_eV_per_atom": -1.424, "structure_is_from": "the Materials Project"}], "energy_above_that_mixture_meV_per_atom": 13}, "structure": {"cell": {"a": 8.601, "b": 11.586, "c": 9.144, "beta": 112.27}, "sites": [["K", "4e", 0, 0.3518, 0.25], ["Cd", "4a", 0, 0, 0], ["Zn", "4e", 0, 0.6852, 0.25], ["Cl", "4e", 0, 0.0875, 0.25], ["Cl", "8f", 0.1237, 0.2068, 0.6192], ["Cl", "8f", 0.1805, 0.4286, 0.9443]], "relaxed_in": "r²SCAN+rVV10", "before_relaxation": {"source": "a calculated one from the Alexandria database", "space_group": "C2/c", "cell": {"a": 8.868, "b": 11.828, "c": 9.414, "beta": 113.03}, "sites": [["K", "4e", 0, 0.3472, 0.25], ["Cd", "4a", 0, 0, 0], ["Zn", "4e", 0, 0.6865, 0.25], ["Cl", "4e", 0, 0.0831, 0.25], ["Cl", "8f", 0.1174, 0.2068, 0.6172], ["Cl", "8f", 0.1819, 0.4309, 0.934]]}}, "notes_on_the_results": {"notes": ["Through its 6 Cl, Cd shares corners with 2 Cd (Cd–Cl–Cd 132°) and 4 Zn. Through its 4 Cl, Zn shares corners with 4 Cd. That count leaves out K.", "No moments survive from a start with parallel spins.", "The band gap is indirect, from the zone-boundary point k = (0.5, 0.5, 0) to Γ. The least direct gap lies at Γ. Here k is in the reciprocal axes of the conventional cell."], "on_the_method": {"known_error": "On compounds with a large volume per atom in our tests, it missed measured formation enthalpies by 0.06 eV per atom and volumes by 1.7% on average. Its competing phases and elements may have used any of our builds. Put on one zero, their energies agreed within 0.13 meV per atom in nine of ten, but about one magnetic run in fifty ended in another state."}}, "run_times": {"relaxation_and_ground_state": ["The learned potential PET-MAD, first guess at the structure, which DFT may not use (16 atoms): 12 s on 4 vCPUs (Intel Xeon).", "r²SCAN+rVV10 single point, 2 runs (16 atoms): 10 s (24 k-points, spin-polarised) and 18 s (100 k-points) on 16 vCPUs (Intel Xeon).", "r²SCAN+rVV10 relaxation (16 atoms, 24 k-points, 5 steps): 12 s on 16 vCPUs (Intel Xeon).", "r²SCAN+rVV10 single point with band energies, 2 runs (16 atoms, 24 k-points): 10 s (bands at 36 k-points) and 13 s (bands at 73 k-points) on 16 vCPUs (Intel Xeon).", "Together these used 18 vCPU-minutes."]}}